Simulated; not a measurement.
{"formula": "Cs2PaAt6", "space_group": "Fm-3m", "property": "altermagnetism and spin splitting", "method": {"name": "r²SCAN+rVV10", "program": "dft", "known_error": "Its classing of a given order agreed with a second analysis for all 137 antiferromagnets in our tests, so it is as sure as the calculated order and structure."}, "notes": ["The values leave out spin–orbit coupling.", "The remaining notes are on the crystal's structure and ground state.", "Nearly all the compounds of At from which the hull is built are copies of like elements' compounds, so a missing competing phase is likelier than usual.", "Few compounds of Pa have been made, so a missing competing phase is likelier than usual.", "Spin–orbit coupling, left out unless a result names it, is strong in At. In our r²SCAN tests it raised four astatides' formation energies by 0.2 eV per At atom, lowered KAtF₄'s by as much, and narrowed the astatides' gaps by up to 0.9 eV.", "A partly filled 5f shell has several states in r²SCAN, and a calculation can end in one that is up to 0.1 eV per atom above the lowest, with another gap and another ranking of the magnetic orders.", "The moments on protactinium are the spins alone, without the orbital moment, which opposes the spin and is usually as large or larger. The real moments on protactinium, and their order, may be quite different, or they may vanish.", "With moments on an open 5f shell, the gap in r²SCAN+rVV10 was typically one to two thirds of HSE06's in our tests, both without spin–orbit coupling, which may narrow them.", "With spin–orbit coupling a gap in r²SCAN+rVV10 is usually too narrow, so it needn't be nearer the real one than the gap without.", "r²SCAN+rVV10 can choose the wrong magnetic order, or give one to a crystal that really has none."], "caution": "The crystal's structure or ground state is in some doubt; see the notes after the results.", "values": {"is_altermagnet": false, "largest_spin_moment_within_a_sphere_μB": 1.06}, "structure": {"cell": {"a": 12.153}, "sites": [["Cs", "8c", 0.25, 0.25, 0.25], ["Pa", "4a", 0, 0, 0], ["At", "24e", 0.2563, 0, 0]], "relaxed_in": "r²SCAN+rVV10", "starting_structure": "a guess, made by putting other elements into another crystal's structure, with its cell estimated from like compounds, by learned potentials and a fit to DFT's volumes"}, "ground_state": {"method": "r²SCAN+rVV10", "program": "dft", "energy_above_hull_meV_per_atom": 0, "magnetic_order": "antiferromagnetic"}, "notes_on_the_results": {"notes": ["In the calculated order, spins are opposed in 2/3 of the Pa–Pa pairs at 8.59 Å and in none at 12.15 Å. The real crystal's pattern can be another.", "It isn't an altermagnet, since a translation takes one spin's atoms to the other's, which makes the two spins' bands the same at every k-point. None of the orders that were searched is one.", "The remaining notes are on the crystal's structure and ground state.", "The spins lie 8.6 Å or more apart and hardly couple, so they would be paramagnetic at all but the lowest temperatures.", "The ground state's band edges weren't searched for again with spin–orbit coupling, so its gap with that may be too wide."]}}